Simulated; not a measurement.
{"formula": "LaAgAs", "space_group": "P6_3/mmc", "property": "relaxed structure and formation energy", "method": {"name": "r²SCAN", "program": "dft", "known_error": "On compounds other than oxides and halides in our tests, it missed measured formation enthalpies by 0.06 eV per atom and volumes by 1.6% on average. Its competing phases and elements may have used any of our builds. Put on one zero, their energies agreed within 0.13 meV per atom in nine of ten, but about one magnetic run in fifty ended in another state."}, "notes": ["A learned potential took the relaxation's first steps, and DFT finished it. No distortion of lower symmetry was looked for, except any that an order of spins or orbitals brings, so the crystal may be unstable against one.", "The hull is built from a list of measured and predicted phases of these elements, in the same method. Most of those were relaxed by a learned potential and then loosely by DFT, which in a few left the potential's cell as it was.", "In our tests the cohesive energies of 22 transition metals missed by 0.4 eV per atom on average, and a compound carries its elements' errors in proportion.", "The states at the Fermi level are averaged over about 0.1 eV.", "The formation energy is relative to double hcp La, fcc Ag and black As (not its usual form).", "Our list of phases has no other structure of this formula, so none was compared."], "caution": "Some of these results are doubtful; see the notes after them.", "structure": {"cell": {"a": 4.439, "c": 8.413}, "sites": [["La", "2a", 0, 0, 0], ["Ag", "2c", "1/3", "2/3", 0.25], ["As", "2d", "1/3", "2/3", 0.75]], "relaxed_in": "r²SCAN", "before_relaxation": {"source": "a guess, made by putting other elements into a known structure and scaling its cell", "space_group": "P6_3/mmc", "cell": {"a": 4.513, "c": 8.102}, "sites": [["La", "2a", 0, 0, 0], ["Ag", "2c", "1/3", "2/3", 0.25], ["As", "2d", "1/3", "2/3", 0.75]]}}, "values": {"formation_energy_eV_per_atom": -0.92, "energy_above_hull_meV_per_atom": 305, "cohesive_energy_eV_per_atom": 4.14, "band_gap_eV": 0.0, "states_at_fermi_level_per_eV_per_atom": 0.81, "unenhanced_sommerfeld_coefficient_mJ_per_K2_per_mol_of_atoms": 1.91, "density_g_per_cm3": 7.44, "volume_Å3_per_atom": 23.93, "magnetic_order": "ferromagnetic", "kind_of_order_is_decided_in_this_method": false, "net_moment_μB_per_formula_unit": 0.33, "dimensions_of_bonding": 3, "is_polar": false, "nearest_neighbours_Å": {"Ag–As": 2.56, "La–As": 3.32}, "neighbours": {"La": "6 As at 3.32 Å and 6 Ag at 3.32 Å [LaAs₆ octahedron, angles 84 to 96°]", "Ag": "3 As at 2.56 Å and 6 La at 3.32 Å [AgAs₃ trigonal plane]", "As": "3 Ag at 2.56 Å and 6 La at 3.32 Å"}, "lowest_mixture_of_other_formulas": [{"formula": "LaAs", "space_group": "Fm-3m", "share_of_atoms": 0.667, "formation_energy_eV_per_atom": -1.838, "structure_is_from": "the Materials Project"}, {"formula": "Ag", "share_of_atoms": 0.333}], "energy_above_that_mixture_meV_per_atom": 305}, "notes_on_the_results": {"notes": ["Through its 6 As, La shares faces with 2 La, edges with 6 La and 6 Ag, and corners with 12 La (La–As–La 135°) and 6 Ag. Through its 3 As, Ag shares edges with 6 La, and corners with 6 La and 6 Ag (Ag–As–Ag 120°).", "The magnetic order is undecided, since the lowest states are too close to rank with confidence. DFT often gives a metal weak moments that the real one lacks, so this one's may not be real."]}, "run_times": {"relaxation_and_ground_state": ["The learned potential PET-MAD, first guess at the structure, which DFT may not use (6 atoms): 14 s on 4 vCPUs (AMD EPYC).", "r²SCAN single point, 9 runs: from 6 s (6 atoms, 320 k-points, light settings) to 94 s (12 atoms, 192 k-points, spin-polarised, light settings) on 4 vCPUs (AMD EPYC), summing to 3.5 min.", "r²SCAN single point, 2 runs (12 atoms, 160 k-points, spin-polarised, light settings): 23 to 35 s each on 16 vCPUs (AMD EPYC).", "r²SCAN relaxation (6 atoms, 320 k-points, spin-polarised, 5 steps): 13 s on 16 vCPUs (AMD EPYC).", "r²SCAN single point with band energies (6 atoms, 726 k-points, bands at 147 k-points, spin-polarised): 15 s on 16 vCPUs (AMD EPYC).", "Together these used 38 vCPU-minutes."]}}